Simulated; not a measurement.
{"formula": "LiInSiF6", "space_group": "P312", "property": "Bader charges", "method": {"name": "r²SCAN, with Bader's analysis of the density", "program": "our DFT code", "known_error": "In our tests on over 100 crystals, our DFT code's and VASP's mean charges of an element differed by 0.01 e in the median, and by about 0.3 e at most, in perchlorates, where our DFT code's match a calculation with all the electrons."}, "notes": ["A Bader charge is not an oxidation state: in a salt it's usually smaller, and in an alloy it also counts how the atoms share the space.", "Our own script averages the atoms' charges, and gives any maximum of the density on a bond between two like atoms of a non-metal or metalloid to those atoms.", "The remaining notes are on the crystal's structure and ground state.", "The gap of a halide in r²SCAN is typically 25 to 35% too narrow, by our tests."], "values": {"mean_charges_e": {"Li": 0.92, "In": 0.99, "Si": 3.41, "F": -0.89}, "mean_basin_volumes_Å3": {"Li": 2.9, "In": 31.9, "Si": 2.3, "F": 14.9}}, "structure": {"cell": {"a": 4.987, "c": 6.007}, "sites": [["Li", "1a", 0, 0, 0], ["In", "1d", "1/3", "2/3", 0.5], ["Si", "1e", "2/3", "1/3", 0], ["F", "6l", 0.3799, 0.0628, 0.838]], "relaxed_in": "r²SCAN", "starting_structure": "a calculated one from the Alexandria database"}, "ground_state": {"method": "r²SCAN", "program": "our DFT code", "energy_above_hull_meV_per_atom": 23, "magnetic_order": "none"}, "notes_on_the_results": {"notes": ["The basins leave out 2% of the cell, where the density is under 0.001 electrons per bohr³."]}, "run_times": {"this_property": ["Our DFT code, r²SCAN single point with Bader charges (9 atoms, 294 k-points): 23 s on 4 vCPUs (Intel Xeon)."]}}